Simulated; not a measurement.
{"formula": "Cu3Se2", "space_group": "R32", "property": "band gap", "method": {"name": "HSE06, without phonons or spin–orbit coupling", "program": "dft", "known_error": "In our tests HSE06 left no gap in two magnets that are measured to have one of about 1 eV or more."}, "notes": ["The calculation keeps the crystal's symmetry, so it could miss a gap that needs orbitals or charges to order, or atoms to pair."], "caution": "The crystal's structure or ground state is in some doubt; see the notes after the results.", "structure": {"cell": {"a": 6.241, "c": 7.488}, "sites": [["Cu", "9d", 0.2458, 0, 0], ["Se", "6c", 0, 0, 0.2656]], "relaxed_in": "r²SCAN", "starting_structure": "a calculated one from the Alexandria database"}, "values": {"band_gap_eV": 0.0, "sizes_of_the_largest_moments_within_atomic_spheres_μB": {"Se": 0.16, "Cu": 0.14}}, "ground_state": {"method": "r²SCAN", "program": "dft", "energy_above_hull_meV_per_atom": 39, "band_gap_eV": 0.0, "magnetic_order": "ferromagnetic", "kind_of_order_is_decided_in_this_method": false}, "notes_on_the_results": {"notes": ["Neither spin has a gap at the Fermi level in HSE06.", "The remaining notes are on the crystal's structure and ground state.", "The crystal lies 39 meV per atom above another structure of this formula, a measured one (COD 9009856) in space group P-42_1m.", "The magnetic order is undecided, since the lowest states are too close to rank with confidence. DFT often gives a metal weak moments that the real one lacks, so this one's may not be real."]}, "run_times": {"this_property": ["HSE06 single point with band energies (5 atoms, 6×6×6 k-mesh, bands at 3 k-points, spin-polarised): 2.1 min on 16 vCPUs (Intel Xeon).", "PBEsol+U single point (5 atoms, 32 k-points, spin-polarised): 8 s on 4 vCPUs (Intel Xeon).", "HSE06 single point (5 atoms, 6×6×6 k-mesh, spin-polarised): 62 s on 16 vCPUs (Intel Xeon).", "Together these used 50 vCPU-minutes."]}}